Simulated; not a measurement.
{"formula": "HfRh4Zn2Ga", "space_group": "P4/mmm", "property": "surface energy and work function", "of": {"face": "(1 0 0)", "terminations": ["HfRh2Zn, with Rh2ZnGa at 2.15 Å beneath it as cut", "Rh2ZnGa, with HfRh2Zn at 2.15 Å beneath it as cut"]}, "method": {"name": "r²SCAN on a slab", "program": "dft", "known_error": "In our r²SCAN tests, work functions were 0.2 eV too low on average and up to 0.7 (37 faces of 16 crystals), and five elements' mean surface energies within 21% of measurement; compounds' are untested."}, "notes": ["The surface stress is rough: in our test on one face of a metal, it went from 0.8 to 1.9 N/m with the mesh and the thickness.", "The cut breaks 15.1 Rh–Rh (3.03 Å), 15.1 Rh–Zn (2.60 to 2.69 Å), 7.6 Hf–Rh (2.69 Å), 7.6 Hf–Zn (3.03 Å), 7.6 Rh–Ga (2.60 Å) and 7.6 Zn–Ga (3.03 Å) bonds per nm², for the two new faces together.", "The slab's two sides differ, so its energy and stress are their means, and any pair of numbers is in the order of the terminations.", "The slab is bare and stoichiometric. A learned potential (PET-OMat) chose its cut and starting positions, from which r²SCAN relaxed it, with its middle held. A reconstruction may have been missed, and no other thickness was tried.", "The values leave out spin–orbit coupling."], "structure": {"cell": {"a": 4.292, "c": 6.166}, "sites": [["Hf", "1a", 0, 0, 0], ["Rh", "4i", 0, 0.5, 0.262], ["Zn", "1b", 0, 0, 0.5], ["Zn", "1c", 0.5, 0.5, 0], ["Ga", "1d", 0.5, 0.5, 0.5]], "relaxed_in": "r²SCAN", "starting_structure": "a calculated one from the Open Quantum Materials Database", "slab": {"atoms": 24, "thickness_A": 12.9, "surface_cell": {"a": 4.29, "b": 6.17, "gamma": 90.0}}}, "values": {"mean_surface_energy_J_per_m2": 2.03, "work_function_eV": [4.48, 4.64], "mean_tensile_surface_stress_averaged_over_directions_N_per_m": 3.0, "outer_atoms_move_out_from_slab_middle_A": [{"Hf": -0.03, "Rh": -0.13, "Zn": 0.26}, {"Rh": -0.05, "Zn": 0.03, "Ga": -0.01}]}, "ground_state": {"method": "r²SCAN", "program": "dft", "energy_above_hull_meV_per_atom": 0, "magnetic_order": "none"}, "run_times": {"this_property": ["The learned potential PET-OMat, first guess at the structure, which DFT may not use (8 atoms): 9 s on 4 vCPUs (AMD EPYC).", "The learned potential PET-OMat, screening and relaxations of candidate slabs, 3 runs (at most 112 atoms): from 40 s (1 face) to 3.3 min (13 faces) on 16 vCPUs (AMD EPYC), summing to 4.7 min.", "r²SCAN relaxation in a fixed cell, 6 runs (cell with vacuum): from 24 s (24 atoms, 81 k-points, 5 steps) to 2.5 min (48 atoms, 25 k-points, 5 steps) on 16 vCPUs, summing to 7.8 min.", "r²SCAN single point, 8 runs: from 21 s (16 atoms, 891 k-points) to 3.9 min (48 atoms, 56 k-points, cell with vacuum) on 16 vCPUs, summing to 10 min.", "r²SCAN single point, 3 runs (8 atoms): from 33 s (1,859 k-points) to 1.7 min (1,976 k-points) on 4 vCPUs (Intel Xeon), summing to 3.2 min.", "Together these used 6.3 vCPU-hours.", "These runs were for 6 cuts of its faces together."]}}